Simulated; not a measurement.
{"formula": "ScGa3Al2", "space_group": "Cmmm", "property": "Bader charges", "method": {"name": "r²SCAN, with Bader's analysis of the density", "program": "our DFT code", "known_error": "In our tests on over 100 crystals, our DFT code's and VASP's mean charges of an element differed by 0.01 e in the median, and by about 0.3 e at most, in perchlorates, where our DFT code's match a calculation with all the electrons."}, "notes": ["Sites are numbered by element in the order of the structure's list, and are given only where an element's atoms differ by 0.05 e or more.", "A Bader charge is not an oxidation state: in a salt it's usually smaller, and in an alloy it also counts how the atoms share the space.", "Our own script averages the atoms' charges, and gives any maximum of the density on a bond between two like atoms of a non-metal or metalloid to those atoms.", "Electrons between the atoms, as in an electride, count as an atom's unless the density has a maximum there."], "structure": {"cell": {"a": 4.171, "b": 12.067, "c": 4.007}, "sites": [["Sc", "2a", 0, 0, 0], ["Ga", "2c", 0.5, 0, 0.5], ["Ga", "4j", 0, 0.1701, 0.5], ["Al", "4i", 0, 0.3265, 0]], "relaxed_in": "r²SCAN", "starting_structure": "a calculated one from the Alexandria database"}, "values": {"mean_charges_e": {"Sc": 1.37, "Ga": -0.77, "Al": 0.46}, "charges_of_unlike_sites_e": {"Ga1": -0.69, "Ga2": -0.81}, "mean_basin_volumes_Å3": {"Sc": 11.5, "Ga": 20.1, "Al": 14.5}}, "ground_state": {"method": "r²SCAN", "program": "our DFT code", "energy_above_hull_meV_per_atom": 80, "magnetic_order": "none"}, "run_times": {"this_property": ["Our DFT code, r²SCAN single point with Bader charges (6 atoms, 864 k-points): 18 s on 4 vCPUs (AMD EPYC)."]}}